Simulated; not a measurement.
{"formula": "CuSO4·5H2O", "space_group": "P-1", "property": "relaxed structure and ground state", "method": {"name": "r²SCANh", "program": "dft", "in_general": "The crystal is relaxed with density functional theory in a plane-wave PAW code, using r²SCANh, a hybrid of r²SCAN with a tenth of exact exchange, with spin. DFT starts from a learned potential's guess (PET-MAD or PET-OMat) where that lies near the starting structure, and from the starting structure too where the guess goes far. A few collinear magnetic orders are tried wherever a moment survives, and the relaxation keeps the starting symmetry unless such an order lowers it. All this is at 0 K, for perfectly ordered crystals, without zero-point energy, spin–orbit coupling, a Hubbard U or long-range dispersion forces. Here r²SCAN relaxes each crystal first and searches its magnetic orders. r²SCANh then relaxes it again on a coarser k-mesh, and its energy is corrected to the usual mesh by the change that r²SCAN shows between the two. That leaves an error of about 2 meV per atom in an insulator, and up to 20 in a metal. Where both functionals give a crystal no moments and a gap of over 0.15 eV, and r²SCAN shows that the coarser mesh displaces its structure, that is corrected in the same way."}, "structure": {"cell": {"a": 5.952, "b": 6.035, "c": 10.666, "alpha": 77.32, "beta": 82.38, "gamma": 72.68}, "sites": [["Cu", "1a", 0, 0, 0], ["Cu", "1g", 0, 0.5, 0.5], ["H", "2i", 0.0672, 0.1997, 0.7043], ["H", "2i", 0.12, 0.3065, 0.0944], ["H", "2i", 0.1599, 0.641, 0.8824], ["H", "2i", 0.2322, 0.7836, 0.5097], ["H", "2i", 0.2462, 0.6055, 0.6436], ["H", "2i", 0.3056, 0.9014, 0.3049], ["H", "2i", 0.3201, 0.1716, 0.6279], ["H", "2i", 0.3375, 0.0961, 0.3701], ["H", "2i", 0.3369, 0.1844, 0.8737], ["H", "2i", 0.4254, 0.8998, 0.8894], ["S", "2i", 0.3797, 0.5079, 0.216], ["O", "2i", 0.0181, 0.7346, 0.9242], ["O", "2i", 0.1457, 0.6889, 0.5733], ["O", "2i", 0.1494, 0.2104, 0.6191], ["O", "2i", 0.2116, 0.7448, 0.1862], ["O", "2i", 0.2912, 0.0373, 0.8998], ["O", "2i", 0.331, 0.396, 0.35], ["O", "2i", 0.366, 0.3581, 0.1266], ["O", "2i", 0.3759, 0.925, 0.3762], ["O", "2i", 0.3769, 0.4644, 0.7982]], "relaxed_in": "r²SCANh", "starting_structure": "a calculated one from the Materials Project", "before_relaxation": {"space_group": "P-1", "cell": {"a": 5.971, "b": 6.057, "c": 10.837, "alpha": 77.61, "beta": 82.36, "gamma": 72.98}, "sites": [["Cu", "1a", 0, 0, 0], ["Cu", "1g", 0, 0.5, 0.5], ["H", "2i", 0.0646, 0.2029, 0.7028], ["H", "2i", 0.1204, 0.3038, 0.0991], ["H", "2i", 0.1644, 0.6391, 0.8808], ["H", "2i", 0.2358, 0.7827, 0.5094], ["H", "2i", 0.2543, 0.6005, 0.6419], ["H", "2i", 0.3062, 0.9056, 0.3048], ["H", "2i", 0.3226, 0.1673, 0.6273], ["H", "2i", 0.3368, 0.1042, 0.3695], ["H", "2i", 0.3431, 0.1832, 0.8766], ["H", "2i", 0.4307, 0.8949, 0.8927], ["S", "2i", 0.3771, 0.5081, 0.215], ["O", "2i", 0.0192, 0.7419, 0.9169], ["O", "2i", 0.1484, 0.6884, 0.5745], ["O", "2i", 0.1497, 0.2063, 0.6179], ["O", "2i", 0.2046, 0.7436, 0.1898], ["O", "2i", 0.2965, 0.0344, 0.9039], ["O", "2i", 0.3361, 0.3913, 0.3482], ["O", "2i", 0.3619, 0.3593, 0.1246], ["O", "2i", 0.3739, 0.93, 0.3772], ["O", "2i", 0.3785, 0.4588, 0.8023]]}}, "values": {"volume_Å3_per_atom": 8.47, "density_g_per_cm3": 2.33, "formation_energy_eV_per_atom": -1.135, "band_gap_eV": 3.34, "least_direct_gap_eV": 3.35, "magnetic_order": "ferromagnetic", "net_spin_moment_μB_per_formula_unit": 1.0, "largest_atomic_spin_moment_μB": 0.8}, "measured": ["Measured at an unlisted temperature: a = 5.986 Å, b = 6.141 Å, c = 10.736 Å, α = 77.33°, β = 82.27° and γ = 72.57° (Bacon and Titterton, Zeitschrift für Kristallographie, 1975; COD 9008253). The relaxed volume is 2.9% smaller. In the measured cell, the relaxed fractional coordinates put every atom within 0.10 Å of its measured place."], "notes_on_the_results": {"notes": ["Relaxed CuSO₄·5H₂O: space group P-1, 42 atoms in the primitive cell, 8.47 Å³ per atom, 2.33 g/cm³", "Neighbours: Cu1 and Cu2 have 6 O (4 at 1.92 to 1.96 and 2 at 2.39 to 2.46 Å) [CuO₆ octahedron, uneven bonds, angles 87 to 93°]. H1, H4, H5, H6, H8 and H9 have 1 O at 0.97 to 0.98 Å, and face 1 O at 1.75 to 1.96 Å (O–H···O 151 to 169°). H2, H3, H7 and H10 have 1 O at 0.98 Å, and face 1 O at 1.68 to 1.73 Å (O–H···O 170 to 176°). S has 4 O (2 at 1.47, 1 at 1.48 and 1 at 1.49 Å). O1, O2, O3 and O5 have 2 H at 0.97 to 0.98 Å (108 to 111° apart) and 1 Cu at 1.92 to 1.96 Å. O4 and O6 have 1 S at 1.47 to 1.48 Å and 1 Cu at 2.39 to 2.46 Å (S–O–Cu 131 to 138°). O7 and O9 have 1 S at 1.47 to 1.49 Å. O8 has 2 H at 0.97 and 0.98 Å (106° apart).", "The strongest bonds, judged by their lengths, form chains and separate H₂O groups, and the shortest contact between those is H–O at 1.68 Å. That joins two of one kind of part, and not parts of different kinds. Between atoms other than H it is O–O at 2.66 Å.", "DFT ends in this structure both from the starting structure and from a learned potential's guess. Those two relaxations were in r²SCAN, from whose result r²SCANh went on.", "Formation energy: −1.135 eV per atom, from fcc Cu (space group Fm-3m), H₂ molecules, orthorhombic S₈ (space group Fddd) and O₂ molecules.", "Magnetism: undecided, since r²SCANh can't rank its best parallel and opposed orders. The results here are for the one that is ferromagnetic, with a net moment of 1.00 μB per formula unit (μ₀M = 0.065 T). The moments within atomic spheres, whose radii are about 0.4 of each atom's shortest bond and so grow with it, are Cu1 0.80, Cu2 0.79 μB. r²SCAN searched the magnetic orders from three collinear starts, and its best with opposed spins was then relaxed in r²SCANh too. In r²SCANh that lies 0.1 meV per Cu above parallel spins, which is too little to rank them.", "r²SCAN had relaxed the crystal to 8.50 Å³ per atom.", "Band gap (r²SCANh): 3.34 eV, indirect, from the zone-boundary point k = (0, 0.5, 0.5) to the zone-boundary point k = (0.5, 0, 0). Both edges belong to the minority spin. The least direct gap within one spin is 3.35 eV, at the zone-boundary point k = (0, 0.5, 0.5). On this structure r²SCAN's gap is 1.52 eV, and its least direct gap within one spin is 1.54 eV. Here k is in the reciprocal axes of the conventional cell."]}, "run_times": {"this_calculation": ["The learned potential PET-MAD, first guess at the structure, which DFT may not use (42 atoms): 33 s on 4 vCPUs (AMD EPYC).", "r²SCAN single point, 9 runs (42 atoms): from 6 s (18 k-points, spin-polarised) to 23 s (120 k-points, spin-polarised) on 16 vCPUs, summing to 2.0 min.", "r²SCAN relaxation, 4 runs (42 atoms, spin-polarised): from 12 s (18 k-points, 6 steps) to 39 s (120 k-points, 2 steps) on 16 vCPUs, summing to 98 s.", "r²SCANh single point, 2 runs (42 atoms, 18 k-points, spin-polarised): 33 to 37 s each on 16 vCPUs (AMD EPYC).", "PBEsol+U single point, 4 runs (42 atoms, 8 k-points, spin-polarised): 14 s each on 4 vCPUs, summing to 56 s.", "PBEsol+U search for the lowest filling of the orbitals, 2 runs (42 atoms, 8 k-points, spin-polarised, light settings): 17 to 50 s each on 4 vCPUs (AMD EPYC).", "r²SCANh single point, 2 runs (42 atoms, 18 k-points, spin-polarised): 2.8 to 3.0 min each on 16 vCPUs (AMD EPYC).", "r²SCANh relaxation, 2 runs (42 atoms, 18 k-points, spin-polarised, 6 steps): 87 s to 3.6 min each on 16 vCPUs (AMD EPYC).", "r²SCAN single point with band energies, 2 runs (42 atoms, 120 k-points, spin-polarised): 29 s (bands at 67 k-points) and 34 s (bands at 107 k-points) on 16 vCPUs (AMD EPYC).", "r²SCANh single point with band energies (42 atoms, 24 k-points, bands at 4 k-points, spin-polarised): 2.3 min on 16 vCPUs (Intel Xeon).", "Together these used 5.2 vCPU-hours."]}}